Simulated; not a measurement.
{"formula": "Mn2AlB2", "space_group": "Cmmm", "property": "electric field gradients and quadrupole couplings", "method": {"name": "r²SCAN", "program": "dft", "known_error": "In our tests on 74 crystals, none a known magnet or with a U, 83 quadrupole couplings lay typically 10% from the measured ones, but small ones can be far off, and in four salts with nearly degenerate d orbitals Fe's Mössbauer splittings were mostly 1.6 to 3 times too large."}, "notes": ["The gradients are for atoms at rest. Vzz is the tensor's principal value of largest size. A coupling is the size of eQVzz/h, for the isotope's tabulated quadrupole moment Q (Stone, IAEA, INDC(NDS)-0833, 2021).", "The gradients are those of the magnetic state, whose order, uneven filling of the orbitals or slight distortion can give a site a gradient or an asymmetry that the structure's symmetry forbids. Where it makes a site's atoms differ, the largest is given. An NQR line leaves out the hyperfine field of that order, which would split it.", "The remaining notes are on the crystal's structure and ground state.", "r²SCAN can give a metal moments that are too large, or that the real one lacks, and can choose the wrong order."], "caution": "Some of these results are doubtful; see the notes after them.", "values": {"sites": {"Mn": {"Vzz_1e21_V_per_m2": -2.38, "asymmetry": 0.99, "isotope": "55Mn", "quadrupole_coupling_size_MHz": 19.0, "highest_NQR_line_MHz": 5.03}, "Al": {"Vzz_1e21_V_per_m2": -0.96, "asymmetry": 0.54, "Vzz_axis": "along b (towards a neighbouring B)", "isotope": "27Al", "quadrupole_coupling_size_MHz": 3.41, "highest_NQR_line_MHz": 0.972}, "B": {"Vzz_1e21_V_per_m2": -0.43, "asymmetry": 0.29, "isotope": "11B", "quadrupole_coupling_size_MHz": 0.418, "highest_NQR_line_MHz": 0.212}}}, "structure": {"cell": {"a": 2.965, "b": 11.079, "c": 2.921}, "sites": [["Mn", "4i", 0, 0.1442, 0], ["Al", "2c", 0.5, 0, 0.5], ["B", "4j", 0, 0.2924, 0.5]], "relaxed_in": "r²SCAN", "starting_structure": "a measured one from the Crystallography Open Database"}, "ground_state": {"method": "r²SCAN", "program": "dft", "energy_above_hull_meV_per_atom": 0, "magnetic_order": "antiferromagnetic"}, "notes_on_the_results": {"notes": ["By Löwdin's projections, Al's p orbital along the axis of Vzz holds 0.72 electrons, and the two across it 0.81 each on average. These counts move charge from anions to cations, so they compare only between sites with like neighbours, and to about 0.03 electron. So small an imbalance says little about the gradient.", "At Mn and B, a coarser mesh of k-points may change the gradient by up to a quarter, or by 0.04 × 10²¹ V/m² where it is small.", "Where the asymmetry is near 1, Vzz's sign and axis say little."]}, "run_times": {"this_property": ["r²SCAN single point with electric field gradients, 2 runs (10 atoms, spin-polarised): 37 s (2,058 k-points) and 70 s (4,200 k-points) on 16 vCPUs (AMD EPYC).", "r²SCAN single point (10 atoms, 1,120 k-points, spin-polarised): 28 s on 16 vCPUs (AMD EPYC).", "Together these used 36 vCPU-minutes."]}}